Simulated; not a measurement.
{"formula": "Ba2CeCdS5", "space_group": "Cmc2_1", "property": "refractive index and optical absorption", "method": {"name": "r²SCAN+rVV10 by independent particles, moved to HSE06's gap, without excitons, local fields, phonons or spin–orbit coupling", "program": "dft", "known_error": "In our tests on 54 crystals with direct gaps over 1.2 eV, it missed the refractive index measured below the gap by 3% on average, while Abbe numbers were about a quarter too high, and absorption near the edge was often only half the measured."}, "notes": ["The onsets share the error of HSE06's gap. In our three tests on gaps that end in an empty f level, HSE06 without spin–orbit coupling lay 0 to 1.1 eV above the measured optical gap.", "The remaining notes are on the crystal's structure and ground state.", "r²SCAN leaves the 4f electron of trivalent Ce at the Fermi level, which can make an insulator a metal. A partly filled 4f shell has several states in r²SCAN, and a calculation can end in one that is up to 0.1 eV per atom above the lowest."], "caution": "Some of these results are doubtful; see the notes after them.", "structure": {"cell": {"a": 4.214, "b": 17.79, "c": 12.829}, "sites": [["Ba", "4a", 0, 0.1086, 0], ["Ba", "4a", 0, 0.1278, 0.3772], ["Ce", "4a", 0, 0.2086, 0.6738], ["Cd", "4a", 0, 0.4596, 0.2336], ["S", "4a", 0, 0.0568, 0.6294], ["S", "4a", 0, 0.2866, 0.0357], ["S", "4a", 0, 0.3082, 0.3135], ["S", "4a", 0, 0.3575, 0.6849], ["S", "4a", 0, 0.4959, 0.914]], "relaxed_in": "r²SCAN+rVV10", "starting_structure": "a calculated one from the Alexandria database"}, "values": {"refractive_index_at_long_wavelengths": 2.4, "electronic_permittivity": 5.74, "refractive_index_at_589_nm": 2.63, "refractive_index_at_589_nm_by_polarisation": {"along a": 2.69, "along b": 2.7, "along c": 2.51}, "birefringence_at_long_wavelengths": 0.11, "birefringence_at_589_nm": 0.185, "abbe_number": null, "onset_of_direct_absorption_at_1_per_μm_eV": 2.36, "onset_above_band_gap_eV": 0.44, "onset_of_direct_absorption_at_10_per_μm_eV": 2.77, "direct_absorption_at_589_nm_per_μm": 0, "efficiency_of_an_ideal_solar_cell_0.5_μm_thick_by_direct_absorption_percent": 12.7}, "ground_state": {"method": "r²SCAN+rVV10", "program": "dft", "energy_above_hull_meV_per_atom": 6, "magnetic_order": "none"}, "notes_on_the_results": {"notes": ["Every transition is moved up by 1.14 eV, which makes the least direct gap 2.19 eV, as in HSE06. The band gap in HSE06 is 1.92 eV, and without phonons nothing is absorbed between the two.", "The transition across r²SCAN+rVV10's least direct gap, at Γ, is forbidden or nearly so: its Kane energy 2|p|²/m is under 0.01 eV. The first transition at that point whose mean Kane energy is 1 eV or more lies 2.36 eV higher.", "Some polarisation reaches 1 per μm at 2.35 eV, and at 2.44 eV all of them do, a spread of 0.09 eV. By axis, it is first reached at 2.35 eV along a, 2.35 eV along b and 2.44 eV along c.", "Up to 9 eV, the mean ε₂, smoothed by 0.1 eV, has peaks of 3.9 at 3.1 eV and 8.0 at 7.5 eV.", "The mean index rises by 0.3439 from 656 to 486 nm, for an Abbe number of 4.8, which doesn't count, since the crystal absorbs at or near those wavelengths.", "Sunlight (AM1.5G) offers 16.5 mA/cm² above the band gap of 1.92 eV, of which a film 500 nm thick on a mirror, with no reflection at its front, absorbs 8.6 by direct transitions. With only the radiative loss of a perfect absorber with that gap, a film's efficiency would be 12.7%. That is as uncertain as the absorption near the edge.", "The shift exceeds the gap that it corrects, so the strength of the absorption near the edge is uncertain. r²SCAN+rVV10 misplaces the f levels of Ce, so the transitions from or to them are unreliable.", "Spin–orbit coupling, which is left out, narrows the least direct gap by 0.16 eV, and may move the onsets by as much. The absorption at 589 nm could then be much stronger.", "The remaining notes are on the crystal's structure and ground state.", "At its size, the gap in r²SCAN+rVV10 is typically 20 to 40% too narrow, by our tests, and can be under half the real one.", "Its Ce comes out tetravalent, with no moment, which is doubtful in a compound without N, O, F or Cl: in our tests Ce was trivalent in all 30 such compounds that had a gap and a measured structure, though most of their formulas ask for that. So the real crystal, if it exists, may have moments on Ce, and then a narrower gap or none, whatever the method's usual error."]}, "run_times": {"this_property": ["HSE06 single point with band energies (18 atoms, 60 k-points, bands at 4 k-points): 5.3 min on 32 vCPUs (Intel Xeon).", "r²SCAN+rVV10 single point with independent-particle optics (18 atoms, 40 k-points, 20-point k-mesh for the optics, 213 bands, k·p interpolation between the k-points): 3.6 min on 4 vCPUs (Intel Xeon).", "r²SCAN+rVV10 single point with independent-particle optics (18 atoms, 40 k-points, 1 k-point for the optics, 72 empty bands): 2.7 min on 4 vCPUs (Intel Xeon).", "Together these used 3.3 vCPU-hours."]}}